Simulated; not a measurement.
{"formula": "Sr5V3O12Cl", "space_group": "P6_3/m", "property": "refractive index and optical absorption", "method": {"name": "r²SCAN by independent particles, moved to HSE06's gap, without excitons, local fields, phonons or spin–orbit coupling", "program": "dft", "known_error": "In our tests on 54 crystals with direct gaps over 1.2 eV, it missed the refractive index measured below the gap by 3% on average, while Abbe numbers were about a quarter too high, and absorption near the edge was often only half the measured."}, "notes": ["The onsets share the error of HSE06's gap. In our tests on 35 oxides of early transition metals to which it gave over 4 eV, HSE06's gap was always wider than the measured one, mostly an edge of absorption, by 1.0 eV on average.", "The remaining notes are on the crystal's structure and ground state.", "In our tests on thirteen oxides of pentavalent V, the gap in r²SCAN was from 13% narrower than the measured one to 30% wider, and more often wider."], "values": {"refractive_index_at_long_wavelengths": 1.88, "electronic_permittivity": 3.52, "refractive_index_at_589_nm": 1.91, "birefringence_at_long_wavelengths": 0.003, "birefringence_at_589_nm": 0.002, "abbe_number": 34, "onset_of_direct_absorption_at_1_per_μm_eV": 5.64, "onset_above_band_gap_eV": 0.05, "onset_of_direct_absorption_at_10_per_μm_eV": 5.72, "direct_absorption_at_589_nm_per_μm": 0, "efficiency_of_an_ideal_solar_cell_0.5_μm_thick_by_direct_absorption_percent": 0.0}, "structure": {"cell": {"a": 10.236, "c": 7.278}, "sites": [["Sr", "4f", "1/3", "2/3", -0.0024], ["Sr", "6h", 0.2516, -0.0007, 0.25], ["V", "6h", 0.0337, 0.6267, 0.25], ["O", "6h", 0.1298, 0.5287, 0.25], ["O", "6h", 0.4884, 0.3301, 0.25], ["O", "12i", 0.0956, 0.7424, 0.0637], ["Cl", "2b", 0, 0, 0]], "relaxed_in": "r²SCAN", "starting_structure": "a measured one from the Crystallography Open Database"}, "ground_state": {"method": "r²SCAN", "program": "dft", "energy_above_hull_meV_per_atom": 0, "magnetic_order": "none"}, "notes_on_the_results": {"notes": ["Every transition is moved up by 1.24 eV, which makes the least direct gap 5.64 eV, as in HSE06. The band gap in HSE06 is 5.59 eV, and without phonons nothing is absorbed between the two.", "The transition across r²SCAN's least direct gap, at Γ, is forbidden or nearly so: its Kane energy 2|p|²/m is under 0.01 eV. The first transition at that point whose mean Kane energy is 1 eV or more lies 0.22 eV higher. But absorption is strong just above that gap, so the transition across the least direct gap doesn't describe the edge.", "Up to 13 eV, the mean ε₂, smoothed by 0.1 eV, has 5 peaks, of which the lowest in energy and the most prominent are 5.3 at 6.1 eV, 4.3 at 7.4 eV, 6.2 at 9.0 eV and 3.1 at 11.1 eV."]}, "run_times": {"this_property": ["HSE06 single point with band energies (42 atoms, 12 k-points, bands at 5 k-points): 59 s on 16 vCPUs (AMD EPYC).", "r²SCAN single point with independent-particle optics (42 atoms, 36 k-points, 384 bands, k·p interpolation between the k-points): 2.9 min on 4 vCPUs (AMD EPYC).", "r²SCAN single point with independent-particle optics (42 atoms, 36 k-points, 1 k-point for the optics, 156 empty bands): 31 s on 16 vCPUs (AMD EPYC).", "Together these used 36 vCPU-minutes."]}}